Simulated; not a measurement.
{"formula": "Ba2Pt4CuAs3", "space_group": "P-4m2", "property": "relaxed structure and formation energy", "method": {"name": "r²SCAN", "program": "our DFT code", "known_error": "On compounds other than oxides and halides in our tests, it missed measured formation enthalpies by 0.06 eV per atom and volumes by 1.6% on average. Its competing phases and elements may have used any of our builds. Put on one zero, their energies agreed within 0.13 meV per atom in nine of ten, but about one magnetic run in fifty ended in another state."}, "notes": ["A learned potential took the relaxation's first steps, and DFT finished it. No distortion of lower symmetry was looked for, except any that an order of spins or orbitals brings, so the crystal may be unstable against one.", "The values with spin–orbit coupling rest on a further run, with no atom moved. All the others leave it out. In our tests on six compounds, our DFT code and VASP differed by 0.01 eV per atom on average in the coupling's effect on the formation energy.", "The hull is built from a list of measured and predicted phases of these elements, in the same method. Most of those were relaxed by a learned potential and then loosely by DFT, which in a few left the potential's cell as it was.", "In our tests the cohesive energies of 22 transition metals missed by 0.4 eV per atom on average, and a compound carries its elements' errors in proportion.", "The states at the Fermi level are averaged over about 0.1 eV.", "A label such as Pt1 counts that element's sites, in the structure's order.", "The formation energy is relative to bcc Ba, fcc Pt, fcc Cu and black As (not its usual form).", "Our list of phases has no other structure of this formula, so none was compared."], "values": {"formation_energy_eV_per_atom": -0.756, "energy_above_hull_meV_per_atom": 88, "cohesive_energy_eV_per_atom": 4.69, "band_gap_eV": 0.0, "states_at_fermi_level_per_eV_per_atom": 0.46, "unenhanced_sommerfeld_coefficient_mJ_per_K2_per_mol_of_atoms": 1.08, "density_g_per_cm3": 10.85, "volume_Å3_per_atom": 20.55, "magnetic_order": "none", "formation_energy_with_spin_orbit_eV_per_atom": -0.731, "band_gap_with_spin_orbit_eV": 0.0, "states_at_fermi_level_with_spin_orbit_per_eV_per_atom": 0.46, "dimensions_of_bonding": 3, "is_polar": false, "nearest_neighbours_Å": {"Pt–As": 2.54, "Pt–Cu": 2.54, "Ba–Cu": 3.34}, "neighbours": {"Ba": "2 Cu at 3.34 Å, 6 As (2 at 3.34 and 4 at 3.45 Å) and 9 Pt (4 at 3.43, 4 at 3.44 and 1 at 3.63 Å) [1 more As at 3.86 Å]", "Pt1 and Pt2": "4 As at 2.59 Å, 4 Pt at 3.19 Å and 4 Ba at 3.43 Å [PtAs₄ tetrahedron, angles 104 to 121°]", "Pt3": "2 Cu at 2.54 Å, 3 As (2 at 2.54 and 1 at 2.60 Å) and 5 Ba (4 at 3.44 and 1 at 3.63 Å)", "Cu": "4 Pt at 2.54 Å and 4 Ba at 3.34 Å", "As1": "4 Pt at 2.54 Å and 4 Ba at 3.34 Å [distorted AsPt₄Ba₄ triangular dodecahedron]", "As2": "5 Pt (4 at 2.59 and 1 at 2.60 Å) and 4 Ba at 3.45 Å"}, "lowest_mixture_of_other_formulas": [{"formula": "BaPtAs", "space_group": "P2_13", "share_of_atoms": 0.35, "formation_energy_eV_per_atom": -1.157, "structure_is_from": "the Materials Project"}, {"formula": "BaPt4As6", "space_group": "C2/c", "share_of_atoms": 0.333, "formation_energy_eV_per_atom": -0.776, "structure_is_from": "the Materials Project"}, {"formula": "BaPt3Cu2", "space_group": "P6/mmm", "share_of_atoms": 0.3, "formation_energy_eV_per_atom": -0.564, "structure_is_from": "Alexandria"}, {"formula": "Ba2Pt8As", "space_group": "Amm2", "share_of_atoms": 0.017, "formation_energy_eV_per_atom": -0.677, "structure_is_by_analogy": true}], "energy_above_that_mixture_meV_per_atom": 88}, "structure": {"cell": {"a": 4.513, "c": 10.09}, "sites": [["Ba", "2g", 0, 0.5, 0.2563], ["Pt", "1a", 0, 0, 0], ["Pt", "1b", 0.5, 0.5, 0], ["Pt", "2g", 0, 0.5, 0.616], ["Cu", "1c", 0.5, 0.5, 0.5], ["As", "1d", 0, 0, 0.5], ["As", "2g", 0, 0.5, 0.8736]], "relaxed_in": "r²SCAN", "before_relaxation": {"source": "a calculated one from the Alexandria database", "space_group": "P-4m2", "cell": {"a": 4.561, "c": 10.148}, "sites": [["Ba", "2g", 0, 0.5, 0.2561], ["Pt", "1a", 0, 0, 0], ["Pt", "1b", 0.5, 0.5, 0], ["Pt", "2g", 0, 0.5, 0.6168], ["Cu", "1c", 0.5, 0.5, 0.5], ["As", "1d", 0, 0, 0.5], ["As", "2g", 0, 0.5, 0.8739]]}}, "notes_on_the_results": {"notes": ["Through its 6 As, Ba shares faces with 2 Ba, edges with 2 Ba and 9 Pt, and corners with 8 Ba (Ba–As–Ba 123 to 135°) and 10 Pt. Through their 4 As, Pt1 and Pt2 each share edges with 4 Ba and 4 Pt, and corners with 8 Ba and 8 Pt (Pt–As–Pt 119 to 121°). Through its 3 As, Pt3 shares edges with 5 Ba, and corners with 2 Ba and 10 Pt (Pt–As–Pt 102 to 125°). That count leaves out Cu.", "No lower state came from starting with parallel or opposed spins."]}, "run_times": {"relaxation_and_ground_state": ["The learned potential PET-MAD, first guess at the structure, which DFT may not use (10 atoms): 15 s on 4 vCPUs (AMD EPYC).", "Our DFT code, r²SCAN single point, 9 runs (10 atoms): from 16 s (192 k-points, light settings) to 33 s (192 k-points, spin-polarised, light settings) on 4 vCPUs (AMD EPYC), summing to 3.6 min.", "Our DFT code, r²SCAN single point, 3 runs (20 atoms, spin-polarised, light settings): from 20 s (98 k-points) to 43 s (128 k-points) on 16 vCPUs (AMD EPYC), summing to 91 s.", "Our DFT code, r²SCAN relaxation (10 atoms, 196 k-points, 6 steps): 20 s on 16 vCPUs (AMD EPYC).", "Our DFT code, r²SCAN single point with band energies (10 atoms, 216 k-points, bands at 115 k-points): 16 s on 16 vCPUs (AMD EPYC).", "Our DFT code, r²SCAN single point with density of states (10 atoms, 147 k-points, 1,176-point k-mesh for the density of states): 14 s on 16 vCPUs (AMD EPYC).", "Our DFT code, r²SCAN+SOC single point with density of states (10 atoms, 147 k-points, 1,176-point k-mesh for the density of states): 49 s on 16 vCPUs (AMD EPYC).", "Together these used 66 vCPU-minutes."]}}